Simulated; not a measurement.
{"formula": "Zr4CSe5", "space_group": "C2/m", "property": "relaxed structure and formation energy", "method": {"name": "r²SCAN", "program": "dft", "known_error": "On compounds other than oxides and halides in our tests, it missed measured formation enthalpies by 0.06 eV per atom and volumes by 1.6% on average. Its competing phases and elements may have used any of our builds. Put on one zero, their energies agreed within 0.13 meV per atom in nine of ten, but about one magnetic run in fifty ended in another state."}, "notes": ["A learned potential took the relaxation's first steps, and DFT finished it. No distortion of lower symmetry was looked for, except any that an order of spins or orbitals brings, so the crystal may be unstable against one.", "The hull is built from a list of measured and predicted phases of these elements, in the same method. Most of those were relaxed by a learned potential and then loosely by DFT, which in a few left the potential's cell as it was.", "In our tests the cohesive energies of 22 transition metals missed by 0.4 eV per atom on average, and a compound carries its elements' errors in proportion.", "The states at the Fermi level are averaged over about 0.1 eV.", "A label such as Zr1 counts that element's sites, in the structure's order.", "The formation energy is relative to ω-Zr (lower in r²SCAN than its usual form), graphite and trigonal Se.", "Our list of phases has no other structure of this formula, so none was compared."], "values": {"formation_energy_eV_per_atom": -1.443, "energy_above_hull_meV_per_atom": 60, "cohesive_energy_eV_per_atom": 5.74, "band_gap_eV": 0.0, "states_at_fermi_level_per_eV_per_atom": 0.35, "unenhanced_sommerfeld_coefficient_mJ_per_K2_per_mol_of_atoms": 0.83, "density_g_per_cm3": 5.96, "volume_Å3_per_atom": 21.52, "magnetic_order": "none", "dimensions_of_bonding": 3, "is_polar": false, "nearest_neighbours_Å": {"Zr–C": 2.34, "Zr–Se": 2.64}, "neighbours": {"Zr1": "1 C at 2.34 Å, 5 Se (2 at 2.64, 2 at 2.70 and 1 at 2.91 Å) and 4 Zr (2 at 3.38 and 2 at 3.39 Å) [ZrCSe₅ octahedron, angles 82 to 97°]", "Zr2": "2 C at 2.45 Å, 4 Se (1 at 2.65, 1 at 2.71 and 2 at 2.77 Å) and 5 Zr (1 at 3.27, 2 at 3.38 and 2 at 3.39 Å) [ZrC₂Se₄ octahedron, angles 82 to 96°]", "C": "6 Zr (2 at 2.34 and 4 at 2.45 Å)", "Se1": "4 Zr at 2.77 Å", "Se2": "4 Zr (2 at 2.70, 1 at 2.71 and 1 at 2.91 Å)", "Se3": "3 Zr (2 at 2.64 and 1 at 2.65 Å)"}, "lowest_mixture_of_other_formulas": [{"formula": "ZrSe2", "space_group": "P-3m1", "share_of_atoms": 0.6, "formation_energy_eV_per_atom": -1.577, "structure_is_from": "the Materials Project"}, {"formula": "Zr2CSe", "space_group": "P6_3/mmc", "share_of_atoms": 0.4, "formation_energy_eV_per_atom": -1.39, "structure_is_by_analogy": true}], "energy_above_that_mixture_meV_per_atom": 60}, "structure": {"cell": {"a": 16.272, "b": 3.637, "c": 7.445, "beta": 102.38}, "sites": [["Zr", "4i", 0.1474, 0, 0.073], ["Zr", "4i", 0.4993, 0, 0.2192], ["C", "2a", 0, 0, 0], ["Se", "2c", 0, 0, 0.5], ["Se", "4i", 0.33, 0, 0.1794], ["Se", "4i", 0.335, 0, 0.6639]], "relaxed_in": "r²SCAN", "before_relaxation": {"source": "a calculated one from the Alexandria database", "space_group": "C2/m", "cell": {"a": 16.342, "b": 3.633, "c": 7.484, "beta": 102.03}, "sites": [["Zr", "4i", 0.1466, 0, 0.0706], ["Zr", "4i", 0.4991, 0, 0.2185], ["C", "2a", 0, 0, 0], ["Se", "2c", 0, 0, 0.5], ["Se", "4i", 0.3295, 0, 0.1828], ["Se", "4i", 0.3352, 0, 0.6639]]}}, "notes_on_the_results": {"notes": ["Through its 1 C and 5 Se, Zr1 shares edges with 8 Zr, and corners with 2 Zr (Zr–C/Se–Zr 171 to 180°). Through its 2 C and 4 Se, Zr2 shares edges with 8 Zr, and corners with 5 Zr (Zr–C/Se–Zr 171 to 180°).", "No lower state came from starting with parallel spins."]}, "run_times": {"relaxation_and_ground_state": ["The learned potential PET-MAD, first guess at the structure, which DFT may not use (10 atoms): 16 s on 4 vCPUs (AMD EPYC).", "r²SCAN single point, 2 runs (10 atoms): 12 s (160 k-points, light settings) and 17 s (60 k-points, spin-polarised) on 4 vCPUs (AMD EPYC).", "r²SCAN single point, 3 runs (10 atoms): from 8 s (160 k-points, spin-polarised, light settings) to 17 s (450 k-points) on 16 vCPUs (AMD EPYC), summing to 34 s.", "r²SCAN relaxation (10 atoms, 200 k-points, 6 steps): 12 s on 16 vCPUs (AMD EPYC).", "r²SCAN single point with band energies (10 atoms, 240 k-points, bands at 282 k-points): 13 s on 16 vCPUs (AMD EPYC).", "Together these used 19 vCPU-minutes."]}}